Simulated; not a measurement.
{"material": "amorphous ZnSnO₃", "defect": "Si in place of Zn", "method": "These results are calculated by density functional theory, in the hybrid HSE06 unless a key names another functional. The film is modelled by 6 periodic cells, with no surface, which were chosen from 8 for a low energy and a wide gap. First the learned potential PET-MAD-S 1.6 quenched them from the melt at about 60 K/ps, with springs to keep hot anions from pairing. r²SCAN then aged each by keeping whichever of over 100 local disturbances lowered it, and r²SCAN+rVV10 relaxed it to zero stress. Plain r²SCAN then relaxed its atoms once more. Each site is a random Zn atom of a cell. The film only relaxes about the defect, and isn't melted or annealed with it, so an impurity that was there during growth may be bonded otherwise. Our plane-wave PAW DFT code relaxed each charge at fixed volume and spin, first in r²SCAN (500 eV) from distorted starts and from the neighbouring charges' structures, and then in HSE06 (450 eV) from the best of those, at the k-point (¼, ¼, ¼), with Γ too for the band edges. Spin–orbit coupling and zero-point motion are left out. Charged cells have Kumagai and Oba's correction, and vertical levels that of Gake et al., both in our own code, with the film's dielectric constants from perturbation theory in r²SCAN, at Γ in one to three of its cells. A carrier that is trapped away from the defect gets a point charge of its own, even in a neutral cell. Where such a neutral has one pair and no spin, the defect's point charge is shifted by the dipole of the ions' moves. With a distant carrier the correction is rough, and can be off by more than the error stated below.", "known_error": "In our tests, mostly on vacancies, H and main-group guests in oxides and nitrides, a site's thermodynamic level in HSE06 moved by 0.05 eV in VASP at the same structures (root mean square), by 0.2 in a cell four times as large, and by 0.2 with 60% more starts, which moved a mean of six sites by 0.1. Most hardly moved, and a few by 1 eV or more. Those starts moved HSE06's vertical levels by 0.4 eV, and formation energies in both HSE06 and r²SCAN by 0.2, apart from two sites in Si₃N₄. Where we compared them, HSE06's gaps of such cells lay from about 1.5 eV under measured ones (SiO₂ and AlN) to about 1 over (Nb₂O₅), so whether a level near an edge is in a real film's gap isn't settled.", "check_against_measurements": "In HSE06, eleven vertical levels in amorphous oxides were 0.9 eV from measured absorption, photoemission and detrapping energies (root mean square), which misses our bar of 0.6, though an absorption also has the attraction that these leave out. The error in a change was 1.2 eV, against 2.1 for predicting none. HSE06's thermodynamic levels in two silicate glasses failed against redox potentials in melts: under 80% of pairs were in order, and changes were worse than predicting none. A melt compensates each charge and these cells don't, and the errors follow the defect's charge, by about 1 eV for each unit.", "definitions": "A level is the Fermi level at which two relaxed charges are equal in energy, whatever barrier lies between them. A vertical level keeps the atoms of its first charge, and has no attraction between electron and hole. Each method's edges are its own highest filled and lowest empty levels of the same cell with nothing added. They can be tail states, and they and the film's own traps can lie on the miscoordinated atoms that a fast quench leaves. U is the level at which a charge gains an electron less that at which it loses one. It is given only at sites where every carrier is on or beside the defect, and the spin on the Si changes in both steps with no bond between anions made or broken, so its mean needn't be the difference of the mean levels. A carrier counts as spread if under about half of it lies in a sphere of 15 atoms' volume. So small a cell can't hold a shallow, hydrogen-like state. A state with no unpaired electron is spin-restricted. Each method has its own state of each charge, which is the lowest that it found before any correction, except that one with a spread carrier has to be 0.7 eV lower to count, and one with a carrier trapped elsewhere 0.5 eV. Charges that weren't tried can be lower, as the film itself can trap further carriers. A bond is any contact within 0.45 Å of the covalent radii's sum that no third atom bridges at over 80°. But two cations, or two anions, that have two N or O neighbours in common count as bonded only if they share a filled orbital near the gap. Formation energies have the Fermi level at the method's own valence edge, and exchange atoms with Si and hcp Zn. They leave out what the glass itself gained, where undoing the defect shows a gain. If the Si held all the change, its formal valence would be the charge plus 2. An atom's spin or share is that in its Voronoi cell. Where a state lists contacts between the film's cations, two that have an N or O neighbour in common appear only if they share a filled orbital near the gap. A real bond can be missing from that list.", "charges_tried": ["+2", "+1", "0", "−1"], "site": "6 of 6", "place_angstrom": [4.8, 6.81, 1.9], "bonds_of_the_Zn_that_was_there_in_r2scan": "O at 2.02, O at 2.04, O at 2.04, O at 2.08, O at 2.17 Å", "the_host_cells_atoms_by_number_of_bonds_in_r2scan": {"O": {"3": 43, "4": 20}, "Sn": {"5": 6, "6": 15}, "Zn": {"4": 16, "5": 5}}, "structure_before_relaxing_made_from_the_r2scan_host": {"lattice_angstrom": [[10.931, -0.06, -0.038], [-0.057, 10.764, -0.009], [-0.039, -0.009, 11.216]], "positions_angstrom": {"O1": [8.85, 0.82, 0.41], "O2": [0.03, 9.98, 2.48], "O3": [3.78, 0.92, 6.0], "O4": [9.13, 6.54, 5.35], "O5": [6.94, 2.47, 2.72], "O6": [0.09, 7.4, 3.5], "O7": [7.5, 9.18, 10.05], "O8": [3.66, 3.14, 4.32], "O9": [6.67, 7.82, 4.94], "O10": [1.49, 5.23, 7.82], "O11": [2.49, 6.38, 4.69], "O12": [9.9, 8.09, 0.79], "O13": [5.19, 1.1, 9.05], "O14": [1.04, 8.43, 9.97], "O15": [1.39, 2.72, 6.97], "O16": [0.16, 9.62, 6.33], "O17": [8.4, 1.33, 8.66], "O18": [10.15, 7.43, 7.9], "O19": [6.67, 2.05, 6.4], "O20": [10.23, 5.59, 9.91], "O21": [7.55, 6.45, 10.49], "O22": [5.57, 5.61, 3.37], "O23": [9.93, 2.51, 2.31], "O24": [7.69, 4.59, 1.11], "O25": [5.06, 8.12, 0.39], "O26": [9.46, 3.15, 10.82], "O27": [7.79, 9.44, 2.19], "O28": [5.07, 5.14, 11.92], "O29": [5.25, 8.93, 8.5], "O30": [4.6, 8.67, 2.99], "O31": [5.09, 5.97, 9.47], "O32": [0.3, 4.28, 4.61], "O33": [3.5, 3.14, 10.13], "O34": [3.05, 5.8, 2.16], "O35": [7.09, 6.81, 7.83], "O36": [1.99, 7.91, 7.73], "O37": [4.65, 6.7, 6.61], "O38": [9.16, 1.73, 5.3], "O39": [0.8, 2.66, 9.71], "O40": [2.32, 9.14, 4.65], "O41": [3.38, 0.27, -0.01], "O42": [0.52, 0.4, 0.07], "O43": [6.07, 10.71, 4.37], "O44": [2.33, 0.14, 8.51], "O45": [4.39, 9.18, 6.18], "O46": [8.46, 4.35, 4.12], "O47": [1.25, 1.35, 3.98], "O48": [6.56, 2.66, 10.96], "O49": [4.16, 3.8, 7.36], "O50": [7.84, 9.45, 6.82], "O51": [10.45, 5.29, 1.55], "O52": [6.58, 4.74, 5.91], "O53": [3.79, 0.43, 2.8], "O54": [4.28, 2.77, 1.44], "O55": [10.21, 10.38, 8.95], "O56": [8.44, 6.71, 2.8], "O57": [9.21, 9.49, 4.53], "O58": [6.89, 4.1, 8.69], "O59": [9.34, 4.28, 7.21], "O60": [1.84, 5.34, 10.55], "O61": [5.78, 0.16, 0.94], "O62": [2.3, 8.64, 1.45], "O63": [1.64, 3.3, 1.23], "Sn64": [4.01, 10.29, 4.56], "Sn65": [5.57, 5.25, 7.63], "Sn66": [2.43, 3.54, 8.43], "Sn67": [6.09, 7.77, 9.91], "Sn68": [9.93, 1.39, 9.9], "Sn69": [8.26, 2.65, 1.21], "Sn70": [8.15, 3.34, 5.93], "Sn71": [9.49, 8.31, 6.16], "Sn72": [0.61, 9.2, 0.56], "Sn73": [0.19, 4.24, 11.27], "Sn74": [0.83, 6.62, 9.08], "Sn75": [0.87, 9.58, 8.2], "Sn76": [7.26, 6.0, 4.41], "Sn77": [6.1, 8.25, 6.81], "Sn78": [6.52, 4.71, 10.6], "Sn79": [9.45, 8.53, 2.76], "Sn80": [2.96, 7.67, 6.04], "Sn81": [4.05, 9.67, 1.27], "Sn82": [3.22, 4.43, 0.62], "Sn83": [4.84, 1.62, 10.95], "Sn84": [10.13, 5.52, 3.56], "Zn85": [8.95, 6.29, 0.67], "Zn86": [6.49, 8.99, 3.42], "Zn87": [2.28, 2.12, 5.45], "Zn88": [10.54, 2.41, 4.13], "Zn89": [4.13, 10.63, 7.94], "Zn90": [0.66, 10.25, 4.46], "Zn91": [6.7, 2.13, 8.45], "Zn92": [7.51, 10.12, 0.45], "Zn93": [8.22, 10.15, 8.62], "Zn94": [5.88, 4.02, 2.28], "Zn95": [1.99, 7.36, 3.0], "Zn96": [-0.34, 0.94, 1.79], "Zn97": [8.82, 5.83, 8.37], "Zn98": [3.6, 5.01, 3.98], "Zn99": [4.89, 2.59, 5.84], "Zn100": [5.79, 1.03, 2.75], "Zn101": [7.88, 0.27, 5.33], "Zn102": [1.96, 1.11, 10.2], "Zn103": [0.22, 4.29, 6.56], "Zn104": [2.72, 2.17, 2.69], "Si105": [4.8, 6.81, 1.9]}}, "gap_in_hse06_ev": 2.66, "gap_in_r2scan_ev": 1.42, "levels": [{"charges": "+2/+1", "above_valence_edge_in_hse06_ev": null, "below_conduction_edge_in_hse06_ev": null, "notes_on_hse06": ["Here there is no value, as a carrier is spread over the cell at charge +1."]}, {"charges": "+1/0", "above_valence_edge_in_hse06_ev": null, "below_conduction_edge_in_hse06_ev": null, "notes_on_hse06": ["Here there is no value, as a carrier is spread over the cell at charge +1."]}, {"charges": "0/−1", "above_valence_edge_in_hse06_ev": null, "below_conduction_edge_in_hse06_ev": null, "notes_on_hse06": ["Here there is no value, as a carrier is spread over the cell at charge −1."]}, {"charges": "+2/0", "above_valence_edge_in_hse06_ev": 2.75, "below_conduction_edge_in_hse06_ev": -0.09, "above_valence_edge_in_r2scan_ev": 1.81, "notes_on_hse06": ["Here it lies above the conduction edge, so charge 0 is at best metastable.", "Here a carrier lies mainly on the film's atoms beyond the defect's first neighbours at charge 0, in a trap that the film has anyway or that the defect made."]}], "states_in_hse06": [{"charge": "+2", "unpaired_electrons": 0, "lowest_of_the_charges_tried_at_fermi_levels": "throughout the gap", "formation_energy_in_r2scan_ev": -5.64, "correction_included_in_hse06_ev": 0.33, "bonds_of_the_added_Si": "O at 1.64, O at 1.64, O at 1.66, O at 1.66 Å", "other_minima": [{"uncorrected_energy_over_this_in_hse06_ev": 0.16, "unpaired_electrons": 0}], "unpaired_electrons_tried_in_either_method": [0], "starts": {"HSE06": 2, "r²SCAN": 7}, "largest_force_ev_per_angstrom": 0.033, "relaxed_positions_of_atoms_that_moved_over_0.15_angstrom": {"O1": [8.68, 0.9, 0.43], "O8": [3.79, 3.21, 4.44], "O9": [6.7, 7.63, 4.86], "O11": [2.35, 6.49, 4.75], "O12": [9.77, 8.19, 0.79], "O13": [5.15, 1.18, 9.21], "O15": [1.51, 2.78, 6.9], "O21": [7.33, 6.66, 10.69], "O22": [5.65, 5.4, 3.28], "O24": [7.76, 4.71, 1.03], "O25": [4.52, 8.45, -0.31], "O27": [7.65, 9.54, 2.22], "O28": [4.87, 5.47, 11.98], "O29": [5.31, 8.98, 8.28], "O30": [4.8, 7.83, 2.43], "O32": [0.51, 4.32, 4.51], "O34": [3.12, 5.63, 2.39], "O41": [3.17, 0.55, 0.32], "O43": [6.1, 10.46, 4.34], "O45": [4.5, 8.99, 5.91], "O48": [6.41, 2.84, 11.09], "O53": [3.81, 0.07, 2.78], "O54": [4.13, 2.83, 1.54], "O58": [6.96, 4.19, 8.81], "O60": [1.75, 5.41, 10.67], "Sn64": [4.05, 10.41, 4.65], "Sn67": [5.99, 7.86, 9.81], "Sn69": [8.14, 2.8, 1.24], "Sn76": [7.34, 5.85, 4.38], "Sn77": [6.17, 8.17, 6.69], "Sn78": [6.43, 4.88, 10.7], "Sn81": [3.97, 9.59, 1.12], "Sn83": [4.79, 1.69, 11.09], "Zn86": [6.34, 8.67, 3.33], "Zn89": [4.19, 10.58, 8.22], "Zn91": [6.68, 2.2, 8.6], "Zn94": [5.26, 3.37, 3.09], "Zn95": [1.94, 7.72, 3.23], "Zn96": [-0.64, 0.89, 1.73], "Zn98": [2.58, 4.7, 4.22], "Zn99": [4.91, 2.62, 6.06], "Zn100": [6.51, 0.53, 2.64], "Zn101": [8.0, 0.12, 5.31], "Zn104": [2.54, 1.7, 2.25], "Si105": [4.68, 6.21, 2.24]}}, {"charge": "+1", "unpaired_electrons": 1, "carriers": "some spread over the cell", "bonds_of_the_added_Si": "O at 1.63, O at 1.63, O at 1.66, O at 1.66 Å", "atoms_with_most_spin": [{"atom": "Sn66", "spin": 0.04, "from_the_added_atom_angstrom": 6.1, "bonds": "O at 1.98, O at 2.01, O at 2.05, O at 2.06, O at 2.22 Å"}], "other_minima": [{"uncorrected_energy_over_this_in_hse06_ev": 0.23, "unpaired_electrons": 1}], "unpaired_electrons_tried_in_either_method": [1], "starts": {"HSE06": 3, "r²SCAN": 17}, "largest_force_ev_per_angstrom": 0.008, "relaxed_positions_of_atoms_that_moved_over_0.15_angstrom": {"O1": [8.67, 0.9, 0.43], "O7": [7.41, 9.24, 9.91], "O8": [3.79, 3.2, 4.45], "O9": [6.72, 7.63, 4.86], "O11": [2.34, 6.49, 4.74], "O12": [9.76, 8.19, 0.78], "O13": [5.17, 1.18, 9.2], "O21": [7.31, 6.67, 10.69], "O22": [5.64, 5.39, 3.29], "O24": [7.76, 4.72, 1.04], "O25": [4.52, 8.44, -0.31], "O27": [7.64, 9.53, 2.22], "O28": [4.87, 5.48, 11.99], "O29": [5.28, 8.99, 8.26], "O30": [4.79, 7.82, 2.43], "O32": [0.51, 4.32, 4.5], "O34": [3.12, 5.62, 2.39], "O41": [3.17, 0.55, 0.31], "O42": [0.37, 0.39, 0.05], "O43": [6.09, 10.47, 4.34], "O45": [4.5, 8.96, 5.85], "O46": [8.59, 4.28, 4.11], "O48": [6.4, 2.85, 11.09], "O53": [3.8, 0.07, 2.77], "O54": [4.13, 2.82, 1.54], "O58": [6.97, 4.2, 8.81], "O60": [1.75, 5.41, 10.67], "Sn64": [4.04, 10.41, 4.65], "Sn67": [5.97, 7.86, 9.79], "Sn69": [8.14, 2.81, 1.24], "Sn76": [7.34, 5.85, 4.37], "Sn77": [6.16, 8.18, 6.69], "Sn78": [6.43, 4.89, 10.71], "Sn81": [3.96, 9.59, 1.12], "Sn83": [4.79, 1.69, 11.08], "Zn86": [6.32, 8.67, 3.33], "Zn89": [4.18, 10.62, 8.17], "Zn91": [6.68, 2.22, 8.59], "Zn94": [5.25, 3.36, 3.09], "Zn95": [1.94, 7.72, 3.23], "Zn96": [-0.64, 0.89, 1.73], "Zn98": [2.57, 4.68, 4.22], "Zn99": [4.91, 2.61, 6.06], "Zn100": [6.51, 0.52, 2.63], "Zn101": [7.98, 0.12, 5.3], "Zn104": [2.53, 1.7, 2.24], "Si105": [4.67, 6.2, 2.25]}}, {"charge": "0", "unpaired_electrons": 0, "carriers": "some trapped elsewhere in the film", "formation_energy_in_r2scan_ev": -2.03, "correction_included_in_hse06_ev": 0.08, "bonds_of_the_added_Si": "O at 1.63, O at 1.63, O at 1.64, O at 1.67 Å", "trapped_pairs": [{"what": "a pair of electrons", "mainly_on": [{"atom": "Sn66", "share": 0.35, "from_the_added_atom_angstrom": 6.4, "bonds": "O at 2.04, O at 2.10, O at 2.17, Zn at 2.94 Å"}]}], "unpaired_electrons_tried_in_either_method": [0, 2], "starts": {"HSE06": 1, "r²SCAN": 32}, "largest_force_ev_per_angstrom": 0.015, "relaxed_positions_of_atoms_that_moved_over_0.15_angstrom": {"O1": [8.75, 0.89, 0.53], "O4": [9.29, 6.5, 5.3], "O5": [6.9, 2.41, 2.89], "O8": [3.83, 3.36, 4.42], "O9": [6.75, 7.67, 4.87], "O11": [2.34, 6.57, 4.78], "O13": [5.06, 1.13, 9.33], "O15": [1.42, 2.83, 6.66], "O17": [8.19, 1.19, 8.79], "O18": [10.41, 7.71, 7.87], "O20": [10.21, 5.54, 9.75], "O21": [7.39, 6.41, 10.52], "O24": [7.45, 4.74, 1.22], "O25": [4.53, 8.82, -0.5], "O26": [9.24, 3.26, 10.88], "O27": [7.66, 9.57, 2.22], "O28": [4.86, 5.84, 11.97], "O29": [5.47, 8.93, 8.34], "O30": [4.79, 8.0, 2.44], "O32": [0.53, 4.38, 4.44], "O33": [4.35, 3.73, 10.45], "O34": [3.12, 5.76, 2.4], "O35": [7.19, 6.68, 7.72], "O36": [2.15, 7.96, 7.83], "O39": [0.45, 2.57, 9.82], "O41": [3.18, 0.71, 0.33], "O43": [6.13, 10.49, 4.37], "O44": [2.33, -0.09, 8.73], "O45": [4.56, 9.04, 5.96], "O46": [8.63, 4.33, 4.07], "O47": [1.33, 1.39, 3.75], "O48": [6.62, 2.67, 11.16], "O49": [4.33, 3.8, 7.34], "O50": [7.95, 9.34, 6.81], "O52": [6.67, 4.63, 5.82], "O53": [3.82, 0.12, 2.81], "O54": [4.15, 2.93, 1.65], "O60": [1.74, 5.46, 10.67], "O63": [1.62, 3.37, 1.09], "Sn64": [4.09, 10.43, 4.67], "Sn66": [2.51, 3.36, 8.3], "Sn68": [9.71, 1.41, 9.99], "Sn69": [8.17, 2.89, 1.35], "Sn76": [7.38, 5.89, 4.38], "Sn77": [6.23, 8.16, 6.71], "Sn78": [6.23, 4.72, 10.74], "Sn80": [3.06, 7.7, 6.14], "Sn81": [3.96, 9.7, 1.15], "Sn83": [4.84, 1.82, 11.18], "Zn85": [8.77, 6.29, 0.72], "Zn86": [6.38, 8.74, 3.37], "Zn87": [2.36, 2.14, 5.22], "Zn89": [4.13, 10.18, 8.96], "Zn91": [6.55, 2.09, 8.54], "Zn94": [5.31, 3.49, 3.12], "Zn95": [1.96, 7.77, 3.23], "Zn96": [-0.51, 0.91, 1.75], "Zn97": [8.62, 5.35, 8.57], "Zn98": [2.6, 4.79, 4.25], "Zn100": [6.54, 0.59, 2.69], "Zn101": [7.98, 0.16, 5.39], "Zn102": [1.82, 1.17, 10.13], "Zn104": [2.55, 1.77, 2.16], "Si105": [4.67, 6.37, 2.28]}}, {"charge": "−1", "unpaired_electrons": 1, "carriers": "some spread over the cell", "bonds_of_the_added_Si": "O at 1.63, O at 1.63, O at 1.64, O at 1.67 Å", "atoms_with_most_spin": [{"atom": "Sn66", "spin": 0.03, "from_the_added_atom_angstrom": 6.4, "bonds": "O at 2.04, O at 2.10, O at 2.17, Zn at 2.91 Å"}], "unpaired_electrons_tried_in_either_method": [1], "starts": {"HSE06": 1, "r²SCAN": 30}, "largest_force_ev_per_angstrom": 0.01, "relaxed_positions_of_atoms_that_moved_over_0.15_angstrom": {"O1": [8.75, 0.88, 0.55], "O4": [9.28, 6.48, 5.3], "O5": [6.9, 2.41, 2.9], "O8": [3.83, 3.35, 4.43], "O9": [6.75, 7.66, 4.86], "O11": [2.34, 6.56, 4.77], "O12": [9.75, 8.15, 0.81], "O13": [5.07, 1.12, 9.33], "O15": [1.41, 2.8, 6.67], "O17": [8.2, 1.19, 8.81], "O18": [10.42, 7.69, 7.87], "O20": [10.21, 5.53, 9.75], "O21": [7.4, 6.4, 10.52], "O24": [7.46, 4.73, 1.22], "O25": [4.53, 8.82, -0.5], "O26": [9.24, 3.25, 10.89], "O27": [7.65, 9.57, 2.22], "O28": [4.87, 5.84, 11.97], "O29": [5.47, 8.92, 8.34], "O30": [4.79, 7.99, 2.44], "O32": [0.54, 4.37, 4.44], "O33": [4.36, 3.73, 10.46], "O34": [3.12, 5.74, 2.4], "O35": [7.19, 6.68, 7.72], "O36": [2.15, 7.94, 7.84], "O39": [0.44, 2.57, 9.81], "O41": [3.18, 0.71, 0.33], "O43": [6.13, 10.49, 4.37], "O44": [2.33, -0.09, 8.74], "O45": [4.56, 9.04, 5.96], "O46": [8.62, 4.32, 4.07], "O47": [1.33, 1.38, 3.75], "O48": [6.63, 2.67, 11.16], "O49": [4.32, 3.81, 7.34], "O50": [7.95, 9.34, 6.81], "O52": [6.66, 4.63, 5.83], "O53": [3.81, 0.13, 2.8], "O54": [4.16, 2.93, 1.65], "O60": [1.74, 5.45, 10.67], "O63": [1.62, 3.35, 1.08], "Sn64": [4.08, 10.43, 4.67], "Sn66": [2.52, 3.34, 8.3], "Sn68": [9.72, 1.4, 10.01], "Sn69": [8.17, 2.89, 1.36], "Sn73": [0.09, 4.21, 11.16], "Sn76": [7.38, 5.88, 4.38], "Sn77": [6.23, 8.16, 6.71], "Sn78": [6.24, 4.71, 10.74], "Sn81": [3.95, 9.7, 1.15], "Sn83": [4.84, 1.81, 11.18], "Zn85": [8.77, 6.29, 0.72], "Zn86": [6.36, 8.74, 3.37], "Zn87": [2.36, 2.13, 5.22], "Zn89": [4.13, 10.18, 8.97], "Zn91": [6.56, 2.08, 8.54], "Zn94": [5.3, 3.48, 3.13], "Zn95": [1.96, 7.77, 3.24], "Zn96": [-0.5, 0.91, 1.76], "Zn97": [8.63, 5.36, 8.57], "Zn98": [2.59, 4.78, 4.25], "Zn99": [4.97, 2.61, 5.97], "Zn100": [6.55, 0.58, 2.69], "Zn101": [7.98, 0.15, 5.39], "Zn102": [1.82, 1.18, 10.12], "Zn104": [2.55, 1.77, 2.16], "Si105": [4.67, 6.36, 2.28]}}]}